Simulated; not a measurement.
{"formula": "Sc4PS3", "space_group": "I4/mmm", "property": "Bader charges", "method": {"name": "r²SCAN, with Bader's analysis of the density", "program": "our DFT code", "known_error": "In our tests on over 100 crystals, our DFT code's and VASP's mean charges of an element differed by 0.01 e in the median, and by about 0.3 e at most, in perchlorates, where our DFT code's match a calculation with all the electrons."}, "notes": ["A Bader charge is not an oxidation state: in a salt it's usually smaller, and in an alloy it also counts how the atoms share the space.", "Our own script averages the atoms' charges, and gives any maximum of the density on a bond between two like atoms of a non-metal or metalloid to those atoms.", "Electrons between the atoms, as in an electride, count as an atom's unless the density has a maximum there."], "structure": {"cell": {"a": 5.234, "c": 10.498}, "sites": [["Sc", "4c", 0, 0.5, 0], ["Sc", "4e", 0, 0, 0.2419], ["P", "2a", 0, 0, 0], ["S", "2b", 0, 0, 0.5], ["S", "4d", 0, 0.5, 0.25]], "relaxed_in": "r²SCAN", "starting_structure": "a calculated one from the Alexandria database"}, "values": {"mean_charges_e": {"Sc": 1.66, "P": -1.94, "S": -1.56}, "mean_basin_volumes_Å3": {"Sc": 10.7, "P": 26.7, "S": 24.8}}, "ground_state": {"method": "r²SCAN", "program": "our DFT code", "energy_above_hull_meV_per_atom": 0, "magnetic_order": "none"}, "run_times": {"this_property": ["Our DFT code, r²SCAN single point with Bader charges (8 atoms, 600 k-points): 13 s on 4 vCPUs (AMD EPYC)."]}}